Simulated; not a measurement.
{"formula": "K2GeSe3", "space_group": "P-1", "property": "relaxed structure and formation energy", "method": {"name": "r²SCAN+rVV10", "program": "dft", "known_error": "On compounds with a large volume per atom in our tests, it missed measured formation enthalpies by 0.06 eV per atom and volumes by 1.7% on average. Its competing phases and elements may have used any of our builds. Put on one zero, their energies agreed within 0.13 meV per atom in nine of ten, but about one magnetic run in fifty ended in another state."}, "notes": ["A learned potential took the relaxation's first steps, and DFT finished it. No distortion of lower symmetry was looked for, except any that an order of spins or orbitals brings, so the crystal may be unstable against one.", "The hull is built from a list of measured and predicted phases of these elements, in the same method. Most of those were relaxed by a learned potential and then loosely by DFT, which in a few left the potential's cell as it was.", "A label such as K1 counts that element's sites, in the structure's order.", "The formation energy is relative to bcc K, diamond Ge and trigonal Se.", "The gap in r²SCAN+rVV10 is typically 20 to 30% too narrow, by our tests."], "caution": "Some of these results are doubtful; see the notes after them.", "structure": {"cell": {"a": 6.811, "b": 7.371, "c": 8.497, "alpha": 74.47, "beta": 72.64, "gamma": 66.77}, "sites": [["K", "2i", 0.1004, 0.2023, 0.1176], ["K", "2i", 0.3563, 0.5368, 0.3146], ["Ge", "2i", 0.3594, 0.0596, 0.6872], ["Se", "2i", 0.1564, 0.3874, 0.716], ["Se", "2i", 0.2761, 0.9552, 0.4705], ["Se", "2i", 0.3708, 0.8132, 0.921]], "relaxed_in": "r²SCAN+rVV10", "before_relaxation": {"source": "a calculated one from the Materials Project", "space_group": "P-1", "cell": {"a": 6.879, "b": 7.432, "c": 8.644, "alpha": 75.34, "beta": 73.24, "gamma": 66.83}, "sites": [["K", "2i", 0.1114, 0.2025, 0.1097], ["K", "2i", 0.3474, 0.5372, 0.3197], ["Ge", "2i", 0.3602, 0.0585, 0.6837], ["Se", "2i", 0.1645, 0.3844, 0.7157], ["Se", "2i", 0.2762, 0.9638, 0.4651], ["Se", "2i", 0.3663, 0.8156, 0.9113]]}}, "values": {"formation_energy_eV_per_atom": -1.009, "energy_above_hull_meV_per_atom": 0, "cohesive_energy_eV_per_atom": 3.34, "band_gap_eV": 2.03, "gap_is_direct": false, "least_direct_gap_eV": 2.13, "density_g_per_cm3": 3.49, "volume_Å3_per_atom": 30.72, "magnetic_order": "none", "dimensions_of_bonding": 3, "is_polar": false, "nearest_neighbours_Å": {"Ge–Se": 2.3, "K–Se": 3.28}, "neighbours": {"K1": "7 Se at 3.28 to 3.87 Å and 1 Ge at 3.79 Å", "K2": "7 Se at 3.30 to 3.84 Å [1 more Se at 4.34 Å]", "Ge": "4 Se (2 at 2.30, 1 at 2.42 and 1 at 2.46 Å) [GeSe₄ tetrahedron, angles 94 to 119°]", "Se1": "1 Ge at 2.30 Å and 5 K at 3.28 to 3.50 Å", "Se2": "2 Ge at 2.42 and 2.46 Å (86° apart) and 4 K at 3.35 to 3.87 Å", "Se3": "1 Ge at 2.30 Å and 5 K at 3.30 to 3.48 Å"}, "shortest_distances_of_other_pairs_Å": {"Ge–Ge": 3.33, "K–K": 4.0}, "lowest_mixture_of_other_formulas": [{"formula": "K4Ge3Se8", "space_group": "Ccce", "share_of_atoms": 0.625, "formation_energy_eV_per_atom": -0.884, "structure_is_by_analogy": true}, {"formula": "K4GeSe4", "space_group": "P-43n", "share_of_atoms": 0.375, "formation_energy_eV_per_atom": -1.191, "structure_is_from": "the Materials Project"}], "energy_above_that_mixture_meV_per_atom": -10}, "measured": ["Measured: density 3.48 g/cm³ (triclinic, directly measured density)."], "notes_on_the_results": {"notes": ["Through its 4 Se, Ge shares an edge with 1 Ge. That count leaves out K.", "Another structure of this formula, one built by analogy with a form of Rb₂GeSe₃, in space group C2/m, lies 5 meV per atom above the crystal, which counts as a tie, and has nearly the same volume.", "The relaxed crystal is itself among the listed phases, one from the Materials Project, and the Materials Project or the COD lists a sample in its space group.", "No moments survive from a start with parallel spins.", "The band gap is indirect, from a point near k = (0.02, 0.39, 0.34) to a point near k = (0.12, 0.5, 0). The least direct gap lies at a point near k = (0.04, 0.47, −0.05). Here k is in the reciprocal axes of the conventional cell."]}, "run_times": {"relaxation_and_ground_state": ["r²SCAN+rVV10 single point, 2 runs (12 atoms): 15 s (36 k-points, spin-polarised) and 53 s (120 k-points) on 4 vCPUs.", "r²SCAN+rVV10 relaxation (12 atoms, 36 k-points, 6 steps): 31 s on 16 vCPUs (Intel Xeon).", "r²SCAN+rVV10 single point with band energies (12 atoms, 36 k-points, bands at 106 k-points): 3 s on one H100 GPU.", "r²SCAN+rVV10 single point with band energies (12 atoms, 36 k-points, bands at 53 k-points): 29 s on 4 vCPUs (Intel Xeon Platinum 8488C).", "r²SCAN+rVV10 single point with band energies (12 atoms, 36 k-points, bands at 60 k-points): 13 s on 16 vCPUs (Intel Xeon).", "Together these used 18 vCPU-minutes and 3 s of an H100."]}}